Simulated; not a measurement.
{"formula": "CoPd3Ge4", "space_group": "Pm", "property": "orbital make-up of the electronic states", "method": {"name": "r²SCAN, with Löwdin's projections of the states", "program": "our DFT code", "known_error": "In our tests on 61 crystals, our DFT code and VASP agreed within 0.05 eV on a centre and 1 point on a share nine times in ten, but another choice of orbitals often changes a share by 10 to 60% of itself, and typically moves a centre by 0.1 eV, or by 0.3 for an early metal's d and 0.7 for a metal's p."}, "notes": ["Our DFT code projects the states on free atoms' orbitals, made orthogonal by Löwdin's method, and our own script averages over energy, so counts and shares are approximate.", "A shell's centre is the mean energy of the middle 80% of its filled states, over all its element's atoms, and its marks are the means around their 10% and 90% points. Its count includes its share of the bonds, so a formally empty shell has one too.", "Energies are from the Fermi level, and states are counted down to −12 eV, or −17 for Ge 4s and Ge 4p. A shell may have gaps between its marks, so its centre is a mean and needn't be a level. Weight in a distant band can pull a mark far out, and the centre too.", "Densities of states are of both spins, and are converged to about 5%, except beside narrow peaks and in dips. Those at the Fermi level are averaged over about 0.1 eV, so beside a steep edge they take in its tail.", "The rest of the states lies in shells that aren't named, such as most elements' outer s, or in no orbital, as between the atoms. Most metals' empty p shells aren't projected on, so their neighbours' counts and shares take in part of that weight.", "The remaining notes are on the crystal's structure and ground state.", "r²SCAN puts the magnetic metals Cr, Fe and Co too low in energy beside many of their compounds, so one that has been made can seem unstable, most of all where that element is among its competing phases.", "r²SCAN can give a metal moments that are too large, or that the real one lacks, and can choose the wrong order."], "values": {"filled_shells": {"Pd 4d": {"electrons_per_atom": 9.2, "centre_eV": -4.04, "lower_mark_eV": -6.0, "upper_mark_eV": -2.2}, "Co 3d": {"electrons_per_atom": 8.0, "centre_eV": -2.05, "lower_mark_eV": -4.0, "upper_mark_eV": -0.9}, "Ge 4s": {"electrons_per_atom": 1.5, "centre_eV": -8.99, "lower_mark_eV": -11.4, "upper_mark_eV": -2.9}, "Ge 4p": {"electrons_per_atom": 2.7, "centre_eV": -3.9, "lower_mark_eV": -7.6, "upper_mark_eV": -1.0}}, "states_at_the_fermi_level_per_eV_per_atom": 0.28, "mean_states_per_eV_per_atom_in_ranges_from_the_fermi_level": {"−1.5 to 0 eV": 0.5, "−0.3 to 0 eV": 0.26, "0 to 0.3 eV": 0.32, "0 to 1.5 eV": 0.37}, "shares_at_the_fermi_level_percent": {"Ge 4p": 35, "Co 3d": 29, "Pd 4d": 22, "Ge 4s": 10, "the rest": 4}, "states_at_the_fermi_level_per_eV_per_atom_of_its_element": {"Pd 4d": 0.16, "Co 3d": 0.65, "Ge 4s": 0.053, "Ge 4p": 0.2}}, "structure": {"cell": {"a": 5.633, "b": 3.511, "c": 6.212, "beta": 90.09}, "sites": [["Pd", "1a", 0, 0, 0], ["Pd", "1a", 0.5039, 0, 0.1171], ["Pd", "1b", 0.5097, 0.5, 0.5056], ["Co", "1b", 0.0068, 0.5, 0.6125], ["Ge", "1a", 0.2956, 0, 0.7189], ["Ge", "1a", 0.8313, 0, 0.4022], ["Ge", "1b", 0.181, 0.5, 0.2446], ["Ge", "1b", 0.698, 0.5, 0.8786]], "relaxed_in": "r²SCAN", "starting_structure": "a guess, made by putting other elements into a known structure and scaling its cell"}, "ground_state": {"method": "r²SCAN", "program": "our DFT code", "energy_above_hull_meV_per_atom": 18, "magnetic_order": "antiferromagnetic"}, "notes_on_the_results": {"notes": ["Within 1.5 eV of the Fermi level the density of states, per eV and atom and averaged over about 0.1 eV, is highest (0.84) at −1.15 eV. Within 1.5 eV of the Fermi level it is lowest (0.22) at −0.40 eV."]}, "run_times": {"this_property": ["Our DFT code, r²SCAN single point with density of states, 2 runs (16 atoms, 210 k-points, 1,320-point k-mesh for the density of states, spin-polarised): 3.5 to 3.7 min each on 16 vCPUs (AMD EPYC)."]}}